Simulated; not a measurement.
{"formula": "Ni2Rh4GaAl", "space_group": "P4/mmm", "property": "magnetocrystalline anisotropy and orbital moments", "method": {"name": "r²SCAN with spin–orbit coupling, by second variation with a local stand-in for r²SCAN's exchange–correlation kernel in the spins' response", "program": "dft", "known_error": "On 20 ferromagnetic metals in our tests, given their measured structures and orders, it had the measured easy direction for 15 and the anisotropy constant within a factor of two for 10, but another order can reverse its sign."}, "notes": ["Orbital moments are means over a site's atoms, within atomic spheres, in second variation, and positive where parallel to the atom's spin.", "The finest k-mesh has 4,536 points, with 68 empty bands and a smearing of 0.1 eV.", "The anisotropy is for 0 K, and includes the dipolar energy. We haven't tested the orbital moments against measurements.", "An element's sites are numbered as they come in the structure.", "The remaining notes are on the crystal's structure and ground state.", "r²SCAN can give a metal moments that are too large, or that the real one lacks, and can choose the wrong order."], "caution": "Some of these results are doubtful; see the notes after them.", "values": {"anisotropy_constant_MJ_per_m3": -0.038, "anisotropy_energy_meV_per_magnetic_atom": -0.012, "easy_plane_at_right_angles_to": "c", "direction_is_clear_of_the_k_point_error": false, "spin_magnetisation_T": 0.47, "orbital_moments_μB": {"spins along c": {"Ni1": 0.071, "Ni2": 0.077, "Rh": 0.025}, "spins along a": {"Ni1": 0.073, "Ni2": 0.076, "Rh": 0.025}}}, "structure": {"cell": {"a": 4.18, "c": 5.917}, "sites": [["Ni", "1a", 0, 0, 0], ["Ni", "1d", 0.5, 0.5, 0.5], ["Rh", "4i", 0, 0.5, 0.2489], ["Ga", "1b", 0, 0, 0.5], ["Al", "1c", 0.5, 0.5, 0]], "relaxed_in": "r²SCAN", "starting_structure": "a calculated one from the Open Quantum Materials Database"}, "ground_state": {"method": "r²SCAN", "program": "dft", "energy_above_hull_meV_per_atom": 10, "magnetic_order": "ferromagnetic"}, "notes_on_the_results": {"notes": ["Spin–orbit coupling is added to the collinear state by second variation. In r²SCAN the spin moments within atomic spheres are Ni1 1.11, Ni2 1.12, Rh 0.56 μB. The magnetic atoms are taken to be those of Ni1 and Ni2.", "The spins come out lying in the plane at right angles to c. Along c they cost 0.0121 meV per magnetic atom more, so K = −0.038 MJ/m³, to within about 0.045 from the k-points and their smearing. K is too near its error, so which direction is easier isn't settled.", "In meV per magnetic atom, the energy along a less that along c is made of −0.0121 from spin–orbit coupling in second variation and +0.0000 from the dipolar fields of every atom's moment (without a sample's shape). Half the change in each element's spin–orbit energy is Ni −0.0094, Rh −0.0018, Ga +0.0000, Al −0.0002. That splits what two elements cause together equally between them, and would add up to the first part if second order were exact.", "The anisotropy field 2|K|/M would be 0.199 T, but no field, magnetic hardness or energy product is given as a value, since K's sign isn't settled."]}, "run_times": {"this_property": ["r²SCAN single point with force-theorem magnetic anisotropy (8 atoms, 567 k-points, spin-polarised): 66 s on 4 vCPUs (AMD EPYC).", "r²SCAN single point with force-theorem magnetic anisotropy (8 atoms, 567 k-points, 4,536-point k-mesh for the non-self-consistent bands, spin-polarised): 74 s on 16 vCPUs (AMD EPYC).", "pymatgen, Ewald sums of magnetic dipoles: 1 s on 4 vCPUs (AMD EPYC).", "Together these used 24 vCPU-minutes."]}}